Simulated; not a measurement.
{"formula": "K2Mn3Br8", "space_group": "C2/m", "property": "electric field gradients and quadrupole couplings", "method": {"name": "r²SCAN+U+rVV10 (U = 1.7 eV on Mn)", "program": "dft", "known_error": "In our tests on 74 crystals, none a known magnet or with a U, 83 quadrupole couplings lay typically 10% from the measured ones, but small ones can be far off, and in four salts with nearly degenerate d orbitals Fe's Mössbauer splittings were mostly 1.6 to 3 times too large."}, "notes": ["The gradients are for atoms at rest. Vzz is the tensor's principal value of largest size. A coupling is the size of eQVzz/h, for the isotope's tabulated quadrupole moment Q (Stone, IAEA, INDC(NDS)-0833, 2021). A site's number counts its element's sites in the structure's order.", "The gradients are those of the magnetic state, whose order, uneven filling of the orbitals or slight distortion can give a site a gradient or an asymmetry that the structure's symmetry forbids. Where it makes a site's atoms differ, the largest is given. An NQR line leaves out the hyperfine field of that order, which would split it.", "The remaining notes are on the crystal's structure and ground state.", "In our tests on five chlorides and bromides, the gap in r²SCAN with a U was up to 1.5 eV too narrow.", "r²SCAN+U+rVV10 can choose the wrong magnetic order, or give one to a crystal that really has none."], "values": {"sites": {"K": {"Vzz_1e21_V_per_m2": -1.55, "asymmetry": 0.13, "isotope": "39K", "quadrupole_coupling_size_MHz": 2.26, "highest_NQR_line_MHz": 1.14}, "Mn1": {"Vzz_1e21_V_per_m2": 2.08, "asymmetry": 0.13, "isotope": "55Mn", "quadrupole_coupling_size_MHz": 16.6, "highest_NQR_line_MHz": 4.97}, "Mn2": {"Vzz_1e21_V_per_m2": -0.77, "asymmetry": 0.68, "isotope": "55Mn", "quadrupole_coupling_size_MHz": 6.16, "highest_NQR_line_MHz": 1.72}, "Br1": {"Vzz_1e21_V_per_m2": -3.4, "asymmetry": 0.26, "Vzz_axis": "at 65° to its shortest bond (to Mn)", "isotope": "79Br", "quadrupole_coupling_size_MHz": 25.4, "highest_NQR_line_MHz": 12.8}, "Br2": {"Vzz_1e21_V_per_m2": -16.0, "asymmetry": 0.2, "Vzz_axis": "at 90° to its shortest bond (to Mn)", "isotope": "79Br", "quadrupole_coupling_size_MHz": 119, "highest_NQR_line_MHz": 60.0}, "Br3": {"Vzz_1e21_V_per_m2": -13.7, "asymmetry": 0.26, "Vzz_axis": "at 86° to its shortest bond (to Mn)", "isotope": "79Br", "quadrupole_coupling_size_MHz": 102, "highest_NQR_line_MHz": 51.8}}}, "structure": {"cell": {"a": 15.614, "b": 7.92, "c": 6.884, "beta": 107.55}, "sites": [["K", "4i", 0.2604, 0, 0.8324], ["Mn", "2a", 0, 0, 0], ["Mn", "4h", 0, 0.2603, 0.5], ["Br", "4i", 0.1009, 0, 0.4001], ["Br", "4i", 0.3907, 0, 0.5533], ["Br", "8j", 0.0986, 0.2371, 0.8933]], "relaxed_in": "r²SCAN+U+rVV10 (U = 1.7 eV on Mn)", "starting_structure": "a calculated one from the Alexandria database"}, "ground_state": {"method": "r²SCAN+U+rVV10", "program": "dft", "energy_above_hull_meV_per_atom": 33, "magnetic_order": "antiferromagnetic"}, "notes_on_the_results": {"notes": ["By Löwdin's projections, Br1's p orbital along the axis of Vzz holds 1.90 electrons, and the two across it 1.87 each on average; Br2's p orbital along the axis of Vzz holds 1.96 electrons, and the two across it 1.85 each on average; Br3's p orbital along the axis of Vzz holds 1.95 electrons, and the two across it 1.86 each on average. These counts move charge from anions to cations, so they compare only between sites with like neighbours, and to about 0.03 electron. In our tests an imbalance of under 0.2 electron followed the gradient poorly."]}, "run_times": {"this_property": ["r²SCAN+U+rVV10 single point with electric field gradients (26 atoms, 64 k-points, spin-polarised): 3.4 min on 16 vCPUs (Intel Xeon).", "r²SCAN+U+rVV10 single point (26 atoms, 64 k-points, spin-polarised): 95 s on 16 vCPUs (Intel Xeon).", "Together these used 79 vCPU-minutes."]}}